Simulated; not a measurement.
{"formula": "ErBi2O4Br", "space_group": "P4/mmm", "property": "Seebeck coefficient against doping and temperature", "of": {"carriers": "electrons"}, "method": {"name": "Boltzmann equation at a constant relaxation time, on HSE06's bands without spin–orbit coupling, as our own script fitted them to its levels and r²SCAN's", "program": "Our DFT code and BoltzTraP2 26.3.1", "known_error": "In our only tests with gaps over 1 eV in r²SCAN, on three oxides and TiCoSb, whose gaps reach 2.2 eV, it fell short of all 14 measured coefficients, typically by a third. Those tests were with spin–orbit coupling. Our checks add no k-points between the lines that a note describes, so a value can occasionally be off by several times what they show, above all where many bands cross near an edge, as in a supercell."}, "notes": ["Each mass is that of one parabolic band with as many electrons and the same conductivity or Seebeck coefficient.", "The values without an axis are for grains of all orientations side by side.", "While one sign of carrier conducts, the coefficient depends on how the relaxation time changes with energy, and not on its length. The second set of values has scattering in proportion to the density of states, which in doped crystals missed measurements by more, nearly always falling short, and sometimes had the wrong sign.", "The highest power factor is sought among the dopings of 10¹⁷ to 10²¹ per cm³ that give the coefficient the carriers' own sign, and leave the Fermi level within 0.5 eV of the gap.", "Doping only moves the Fermi level in the static crystal's bands, which is crude at 10²¹ per cm³. Phonon drag and polarons are left out, and whether the crystal can be so doped or so heated isn't calculated.", "The remaining notes are on the crystal's structure and ground state.", "Er is calculated as trivalent, with its 4f electrons held in the core, so their moment and levels are left out. Its PAW file is pslibrary's, regenerated with an added f projector that was set by agreement with VASP.", "The gap in r²SCAN is typically 20 to 30% too narrow, by our tests.", "With spin–orbit coupling a gap in r²SCAN is usually too narrow, so it needn't be nearer the real one than the gap without.", "The ground state's values with spin–orbit coupling are our DFT code's without it, plus the changes that VASP finds in r²SCAN, since our DFT code can't add it with our PAW files that hold 4f electrons in the core."], "caution": "Some of these results are doubtful; see the notes after them.", "structure": {"cell": {"a": 3.858, "c": 9.241}, "sites": [["Er", "1a", 0, 0, 0], ["Bi", "2h", 0.5, 0.5, 0.2666], ["O", "4i", 0, 0.5, 0.1464], ["Br", "1b", 0, 0, 0.5]], "relaxed_in": "r²SCAN", "starting_structure": "a measured one from the Crystallography Open Database"}, "values": {"net_doping_per_cm3": [1e+18, 1e+19, 1e+20, 1e+21], "seebeck_coefficient_microvolt_per_K": {"300 K": [-327, -147, -40, null], "600 K": [-418, -226, -78, null], "900 K": [-472, -277, -111, null]}, "seebeck_coefficient_with_scattering_by_density_of_states_microvolt_per_K": {"300 K": [-282, -110, -21, null], "600 K": [-369, -180, -43, null], "900 K": [-419, -226, -67, null]}, "seebeck_coefficient_by_axis_microvolt_per_K": {"a": {"300 K": [-327, -147, -41, null], "600 K": [-418, -227, -80, null], "900 K": [-474, -280, -114, null]}, "c": {"300 K": [-326, -145, -36, null], "600 K": [-414, -222, -69, null], "900 K": [-463, -268, -95, null]}}, "conductivity_over_relaxation_time_1e18_per_ohm_m_s": {"300 K": [0.11, 1.1, 9.5, null], "600 K": [0.1, 1.0, 9.4, null], "900 K": [0.099, 0.99, 9.1, null]}, "conductivity_over_relaxation_time_by_axis_1e18_per_ohm_m_s": {"a": {"300 K": [0.13, 1.3, 12, null], "600 K": [0.13, 1.2, 12, null], "900 K": [0.12, 1.2, 11, null]}, "c": {"300 K": [0.061, 0.6, 5.1, null], "600 K": [0.058, 0.57, 4.9, null], "900 K": [0.055, 0.54, 4.6, null]}}, "fermi_level_above_the_conduction_band_bottom_eV": {"300 K": [-0.03, 0.05, 0.27, null], "600 K": [-0.12, 0.02, 0.26, null], "900 K": [-0.23, -0.04, 0.24, null]}, "conductivity_mass_in_electron_masses": {"300 K": [0.26, 0.27, 0.3, null], "600 K": [0.27, 0.28, 0.3, null], "900 K": [0.28, 0.29, 0.31, null]}, "seebeck_mass_in_electron_masses": {"300 K": [0.27, 0.27, 0.29, null], "600 K": [0.28, 0.28, 0.29, null], "900 K": [0.28, 0.28, 0.29, null]}, "highest_power_factor_over_relaxation_time_1e10_W_per_m_K2_s": {"300 K": 2.3, "600 K": 6.4, "900 K": 11}, "doping_at_that_power_factor_per_cm3": {"300 K": 1e+19, "600 K": 4e+19, "900 K": 7e+19}, "seebeck_coefficient_at_that_power_factor_microvolt_per_K": {"300 K": -134, "600 K": -134, "900 K": -134}, "gap_of_these_bands_eV": 2.35}, "ground_state": {"method": "r²SCAN", "program": "our DFT code", "energy_above_hull_meV_per_atom": 0, "magnetic_order_without_4f_moments": "none"}, "notes_on_the_results": {"notes": ["The bands are r²SCAN's, corrected by a fit to HSE06's own levels at 58 k-points. Near the edges the fit misses a point that is left out of it by about 2 meV, on average.", "The bands have a gap of 2.35 eV, against a gap of 1.86 eV in r²SCAN. The 4f electrons of Er are held in the core. That leaves out their moments, which would scatter the carriers, and their levels, which may lie in the gap and trap them.", "Within 0.3 eV of their bottom, the conduction bands have minima at Γ (one valley).", "These bands leave out spin–orbit coupling, which our DFT code can't give with the PAW files that we made to hold 4f in the core. It would change the coefficient wherever it splits or moves a band's edge. In VASP's r²SCAN, the bands have a gap of 1.66 eV with it, and a gap of 1.84 eV without.", "The sums count the calculated bands' states within 1.2 eV of the band edges, with BoltzTraP2's limit on the Fermi function's argument (fd._FD_XMAX) set to 60. For the second set, our script finds the mean squared velocity at each energy in bins of 0.005 meV, on up to eight randomly shifted k-meshes.", "BoltzTraP2 interpolated the bands from 455 k-points that symmetry leaves distinct, and misses further points near the edges by about 1 meV. The crystal's lattice planes lie up to 9.2 Å apart, so each k-point near a band edge was put on a line of 12 across the zone, at right angles to those planes. As a check, the sums were repeated with lines of half as many, and with a Fourier series that is smoother from one line to the next, each time with other random shifts. That changes the given tables of Seebeck coefficients and conductivities by 1% or less, with a coefficient's size taken as at least 86 μV/K and at most 500.", "A null Seebeck coefficient at one doping is where the Fermi level would lie over 0.5 eV beyond the gap, which wasn't calculated.", "The remaining notes are on the crystal's structure and ground state.", "The ground state's band edges weren't searched for again with spin–orbit coupling, so its gap with that may be too wide."]}, "run_times": {"this_property": ["Our DFT code, r²SCAN single point with band energies, 6 runs (8 atoms, 72 k-points): from 5 s (bands at 10 k-points) to 15 s (bands at 146 k-points) on 4 vCPUs, summing to 51 s.", "Gaussian-process model of a hybrid's correction to the bands, 3 runs: 1 to 2 s each on 4 vCPUs (AMD EPYC), summing to 4 s.", "Our DFT code, HSE06 single point with band energies, 2 runs (8 atoms, 36 k-points, light settings): 62 s (bands at 28 k-points) and 62 s (bands at 20 k-points) on 16 vCPUs (AMD EPYC).", "Our DFT code, r²SCAN single point with band energies, 2 runs (8 atoms, 72 k-points): 9 s (bands at 137 k-points) and 13 s (bands at 138 k-points) on 16 vCPUs (Intel Xeon).", "BoltzTraP2, band interpolation and Boltzmann transport, 3 runs (8 atoms, 4 bands): from 13 s to 16 s (both of those: 455 irreducible k-points) on 4 vCPUs (Intel Xeon), summing to 44 s.", "BoltzTraP2, band interpolation and search for valleys (8 atoms, 4 bands, 186 irreducible k-points): 5 s on 4 vCPUs (Intel Xeon).", "Together these used 46 vCPU-minutes."]}}